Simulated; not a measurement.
{"formula": "Ti5Si4", "space_group": "Pnma", "property": "surface energy and work function", "of": {"face": "(0 1 0)", "termination": "Si, with Ti at 0.73 Å beneath it as cut"}, "method": {"name": "r²SCAN on a slab", "program": "dft", "known_error": "In our r²SCAN tests, work functions were 0.2 eV too low on average and up to 0.7 (37 faces of 16 crystals), and five elements' mean surface energies within 21% of measurement; compounds' are untested."}, "notes": ["The surface stress is rough: in our test on one face of a metal, it went from 0.8 to 1.9 N/m with the mesh and the thickness.", "The cut breaks 27.9 Ti–Si (2.49 to 2.86 Å), 14.0 Ti–Ti (3.15 to 3.37 Å) and 4.7 Si–Si (2.50 Å) bonds per nm², for the two new faces together.", "The slab is bare and stoichiometric. A learned potential (PET-OMat) chose its cut and starting positions, from which r²SCAN relaxed it. A reconstruction may have been missed, and no other thickness was tried."], "values": {"surface_energy_J_per_m2": 1.91, "work_function_eV": 5.07, "tensile_surface_stress_averaged_over_directions_N_per_m": 1.1, "outer_atoms_move_out_from_slab_middle_A": {"Si": -0.05}}, "structure": {"cell": {"a": 6.488, "b": 12.638, "c": 6.62}, "sites": [["Ti", "4c", 0.1643, 0.25, 0.0039], ["Ti", "8d", 0.0019, 0.0958, 0.6768], ["Ti", "8d", 0.1594, 0.6261, 0.8271], ["Si", "4c", 0.0397, 0.25, 0.3926], ["Si", "4c", 0.2997, 0.25, 0.6426], ["Si", "8d", 0.1743, 0.0381, 0.0339]], "relaxed_in": "r²SCAN", "starting_structure": "a calculated one from the Materials Cloud three-dimensional crystals database, as copied in the data set Massive Atomic Diversity", "slab": {"atoms": 36, "thickness_A": 12.6, "surface_cell": {"a": 6.49, "b": 6.62, "gamma": 90.0}}}, "ground_state": {"method": "r²SCAN", "program": "dft", "energy_above_hull_meV_per_atom": 0, "magnetic_order": "none"}, "run_times": {"this_property": ["The learned potential PET-OMat, first guess at the structure, which DFT may not use (36 atoms): 11 s on 4 vCPUs (Intel Xeon).", "The learned potential PET-OMat, screening and relaxations of candidate slabs, 4 runs: from 59 s (at most 112 atoms, 1 face) to 4.0 min (at most 112 atoms, 12 faces) on 16 vCPUs (AMD EPYC), summing to 7.9 min.", "r²SCAN relaxation in a fixed cell, 4 runs (cell with vacuum): from 37 s (36 atoms, 36 k-points, 5 steps) to 2.4 min (72 atoms, 18 k-points, 6 steps) on 16 vCPUs, summing to 5.8 min.", "r²SCAN single point, 2 runs (36 atoms): 59 s (81 k-points, cell with vacuum) and 1.8 min (486 k-points) on 4 vCPUs (AMD EPYC 9R45).", "r²SCAN single point, 5 runs: from 47 s (36 atoms, 450 k-points) to 2.4 min (72 atoms, 45 k-points, cell with vacuum) on 16 vCPUs (AMD EPYC), summing to 7.1 min.", "Together these used 5.7 vCPU-hours.", "These runs were for 4 cuts of its faces together."]}}